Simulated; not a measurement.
{"formula": "MnPdTe6", "space_group": "R-3", "property": "plasma frequency and Fermi velocity", "method": {"name": "r²SCAN+rVV10", "program": "The DFT code and BoltzTraP2 26.3.1", "known_error": "In our tests on 28 metals, its plasma frequencies missed the measured ones by 13% in the median and were mostly too high, most of all in the magnets Fe and FeSn, at 1.7 and 2.6 times the measured."}, "notes": ["BoltzTraP2 interpolated the bands from 1342 irreducible k-points. The sums over the Fermi surface are at 300 K, without spin–orbit coupling. The plasma frequency is Drude's, unscreened. All electrons are taken to have one mean free path λ, which isn't calculated. Correlations that make electrons heavier are left out.", "These are the figures of the magnetic order that is given, and can change much with that order.", "The remaining notes are on the crystal's structure and ground state.", "r²SCAN+rVV10 can give a metal moments that are too large, or that the real one lacks, and can choose the wrong order."], "values": {"plasma_frequency_eV": 4.07, "rms_fermi_velocity_1e5_m_per_s": 5.88, "resistivity_times_mean_free_path_1e-16_ohm_m2": 18.7, "lowest_plasma_frequency_eV": 3.69, "highest_plasma_frequency_eV": 4.74, "resistivity_times_mean_free_path_along_best_axis_1e-16_ohm_m2": 14.8, "resistivity_times_mean_free_path_along_worst_axis_1e-16_ohm_m2": 21.6, "spin_polarisation_of_current_percent": 3}, "structure": {"cell": {"a": 6.713, "c": 15.794}, "sites": [["Mn", "3a", 0, 0, 0], ["Pd", "3b", 0, 0, 0.5], ["Te", "18f", 0.0062, 0.3101, 0.7488]], "relaxed_in": "r²SCAN+rVV10", "starting_structure": "a calculated one from the Alexandria database"}, "ground_state": {"method": "r²SCAN+rVV10", "program": "dft", "energy_above_hull_meV_per_atom": 124, "magnetic_order": "ferromagnetic"}, "notes_on_the_results": {"notes": ["The plasma frequency is 3.69 eV in the ab plane and 4.74 along c, with a root mean square of 4.07.", "The resistivity times λ is 21.6 × 10⁻¹⁶ Ω m² in the ab plane and 14.8 along c, with a harmonic mean of 18.7.", "The mean plasma frequency is 2.92 eV for the majority spin and 2.83 eV for the minority spin, which add in squares. In these sums the two spins have 0.21 and 0.26 states per eV and atom, with root-mean-square velocities of 6.40 and 5.45 × 10⁵ m/s. With one relaxation time, the current's spin polarisation is 3%, in favour of the majority spin."]}, "run_times": {"this_property": ["r²SCAN+rVV10 single point with band energies, 8 runs (8 atoms, 8×8×8 k-mesh, spin-polarised): from 18 s (bands at 172 k-points) to 60 s (bands at 671 k-points) on 16 vCPUs, summing to 5.8 min.", "BoltzTraP2, band interpolation and Boltzmann transport, 4 runs (8 atoms, 10 bands): from 8 s (60 irreducible k-points) to 20 s (1,342 irreducible k-points) on 4 vCPUs (AMD EPYC), summing to 46 s.", "Together these used 97 vCPU-minutes."]}}